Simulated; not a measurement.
{"formula": "WSiO5", "space_group": "C2/c", "property": "band gap", "method": {"name": "HSE06, without phonons or spin–orbit coupling, but for the values that name the coupling", "program": "dft", "known_error": "In our tests on 25 oxides of early transition metals to which it gave 2 to 4 eV, HSE06 missed the measured gap, mostly an edge of absorption, by 0.4 eV on average, and was usually too wide."}, "notes": ["The change that spin–orbit coupling makes to the gap is from HSE06 made self-consistent with it.", "Coordinates of k are in the reciprocal axes of the conventional cell."], "structure": {"cell": {"a": 7.431, "b": 7.416, "c": 7.341, "beta": 119.51}, "sites": [["W", "4a", 0, 0, 0], ["Si", "4e", 0, 0.3775, 0.25], ["O", "4e", 0, 0.9345, 0.25], ["O", "8f", -0.001, 0.2457, 0.072], ["O", "8f", 0.2054, 0.5005, 0.3517]], "relaxed_in": "r²SCAN", "starting_structure": "a calculated one from the Alexandria database"}, "values": {"band_gap_eV": 3.86, "gap_type": "direct", "valence_top_at": "zone-boundary point k = (0.5, 0.5, 0)", "conduction_bottom_at": "zone-boundary point k = (0.5, 0.5, 0)", "least_direct_gap_eV": 3.86, "band_gap_with_spin_orbit_eV": 3.8, "least_direct_gap_with_spin_orbit_eV": 3.8}, "ground_state": {"method": "r²SCAN", "program": "dft", "energy_above_hull_meV_per_atom": 62, "band_gap_eV": 2.89, "band_gap_with_spin_orbit_eV": 2.83, "magnetic_order": "none"}, "run_times": {"this_property": ["HSE06 single point with band energies, 2 runs (14 atoms): 17 s (30 k-points, bands at 1 k-point) and 25 s (54 k-points, bands at 2 k-points) on 16 vCPUs (AMD EPYC).", "HSE06+SOC single point with band energies (14 atoms, 30 k-points, bands at 1 k-point): 3.1 min on 16 vCPUs (Intel Xeon).", "Together these used 61 vCPU-minutes."]}}